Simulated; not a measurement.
{"formula": "NiIr2", "space_group": "Immm", "property": "shifts of the vibrations at Γ with pressure", "method": {"name": "harmonic modes at Γ, from force constants by perturbation theory in r²SCAN, in cells with 2% less and more volume, with the shape and atoms relaxed", "program": "The DFT code, with our own scripts for the modes and their slopes", "known_error": "In our only test on a metal, Sb, the slope was nearly twice the measured one, while in 14 insulators without moments, half of 62 measured slopes, all under 10 cm⁻¹ per GPa, were met within 0.4."}, "notes": ["A Grüneisen parameter is −d ln ν/d ln V, and a slope is that times the frequency over the bulk modulus, both at zero pressure and 0 K.", "In our tests, two codes' Grüneisen parameters differed by up to 0.15 for lines above 170 cm⁻¹, and mostly by up to 0.4 for those from 90 to 150, and none under 90 was compared. For a line near 90 cm⁻¹ that pressure softens fast, they were −5.9 and −4.4.", "In our tests on 20 non-magnetic metals in r²SCAN, 1.5 times the k-points along each axis changed the highest line's Grüneisen parameter by 3% or less in 18, and by 10 and 14% in the other two.", "The k-points can move a metal's low modes far: in our tests a denser mesh raised one by half in one metal, and made a large imaginary one real in another.", "The values leave out spin–orbit coupling."], "caution": "Some of these results are doubtful; see the notes after them.", "values": {"highest_mode_slope_cm-1_per_GPa": 2.1, "highest_mode_gruneisen_parameter": 3.13, "least_gruneisen_parameter_of_modes_from_50_cm-1": 1.9, "modes": [{"frequency_cm-1": 149, "symmetry": "B2g", "allowed_in": "Raman", "gruneisen_parameter": 1.9, "slope_cm-1_per_GPa": 0.9, "kinetic_energy_and_motion": "Ir 100%"}, {"frequency_cm-1": 154, "symmetry": "B3u", "allowed_in": "infrared", "gruneisen_parameter": 2.8, "slope_cm-1_per_GPa": 1.3, "kinetic_energy_and_motion": "Ni 87%"}, {"frequency_cm-1": 166, "symmetry": "B3g", "allowed_in": "Raman", "gruneisen_parameter": 2.8, "slope_cm-1_per_GPa": 1.4, "kinetic_energy_and_motion": "Ir 100%"}, {"frequency_cm-1": 182, "symmetry": "Ag", "allowed_in": "Raman", "gruneisen_parameter": 2.78, "slope_cm-1_per_GPa": 1.5, "kinetic_energy_and_motion": "Ir 100%"}, {"frequency_cm-1": 215, "symmetry": "B1u", "allowed_in": "infrared", "gruneisen_parameter": 2.56, "slope_cm-1_per_GPa": 1.7, "kinetic_energy_and_motion": "Ni 87%"}, {"frequency_cm-1": 218, "symmetry": "B2u", "allowed_in": "infrared", "gruneisen_parameter": 3.13, "slope_cm-1_per_GPa": 2.1, "kinetic_energy_and_motion": "Ni 87%"}], "bulk_modulus_GPa": 328, "percent_change_of_axes_for_1_percent_of_volume": {"a": 0.33, "b": 0.38, "c": 0.3}}, "structure": {"cell": {"a": 2.703, "b": 3.687, "c": 7.849}, "sites": [["Ni", "2a", 0, 0, 0], ["Ir", "4i", 0, 0, 0.3348]], "relaxed_in": "r²SCAN", "starting_structure": "a calculated one, made by putting other elements into a structure from the Materials Project or the Crystallography Open Database and relaxing it with the learned potential PET-OMat"}, "ground_state": {"method": "r²SCAN", "program": "dft", "energy_above_hull_meV_per_atom": 7, "magnetic_order": "none"}, "notes_on_the_results": {"notes": ["If it's really a metal, free electrons largely hide the infrared lines.", "A separate calculation of its harmonic spectrum, by frozen waves, found no imaginary mode at its own wavevectors."]}, "run_times": {"this_property": ["r²SCAN relaxation in a fixed cell, 8 runs (3 atoms, 6,000 k-points): from 13 s to 31 s (both of those: 3 steps) on 16 vCPUs (Intel Xeon), summing to 2.3 min.", "r²SCAN DFPT Γ-point phonons with their ground state, 3 runs (3 atoms, 5,488 k-points): 6.9 to 9.1 min each on 16 vCPUs (Intel Xeon), summing to 24 min.", "Together these used 7.1 vCPU-hours."]}}